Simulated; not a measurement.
{"formula": "TlPbCeBr6", "space_group": "P-31c", "property": "refractive index and optical absorption", "method": {"name": "r²SCAN+U by independent particles, moved to HSE06's gap, without excitons, local fields, phonons or spin–orbit coupling", "program": "dft", "known_error": "We have no test on magnets, and in our tests on 54 other crystals with direct gaps over 1.2 eV, it missed the refractive index measured below the gap by 3% on average."}, "notes": ["Spin–orbit coupling, which is left out, splits a partly filled f shell, and may change the gap and this spectrum markedly.", "The onsets share the error of HSE06's gap. We have no test on such magnets, and in our tests on 44 magnetic insulators of 3d metals HSE06 missed the measured gap by 0.7 eV on average.", "The remaining notes are on the crystal's structure and ground state.", "In our tests on UO₂, CeO₂ and CeF₃, the gap in r²SCAN+U was about 1 to 3 eV too narrow (against the measured gaps in Chen and Kaltsoyannis, J. Phys. Chem. C 126, 11426, 2022; Lukens et al., Chemical Science, 2023; and Itoh et al., Journal of Luminescence, 2009).", "r²SCAN+U can choose the wrong magnetic order, or give one to a crystal that really has none."], "caution": "The crystal's structure or ground state is in some doubt; see the notes after the results.", "values": {"refractive_index_at_long_wavelengths": 1.81, "electronic_permittivity": 3.27, "refractive_index_at_589_nm": 1.84, "refractive_index_at_589_nm_by_polarisation": {"across c": 1.85, "along c": 1.82}, "birefringence_at_long_wavelengths": 0.033, "birefringence_at_589_nm": 0.036, "abbe_number": 33, "onset_of_direct_absorption_at_1_per_μm_eV": 5.49, "onset_above_band_gap_eV": 1.11, "onset_of_direct_absorption_at_10_per_μm_eV": 6.52, "direct_absorption_at_589_nm_per_μm": 0, "efficiency_of_an_ideal_solar_cell_0.5_μm_thick_by_direct_absorption_percent": 0.0}, "structure": {"cell": {"a": 7.73, "c": 13.923}, "sites": [["Tl", "2b", 0, 0, 0], ["Pb", "2c", "1/3", "2/3", 0.25], ["Ce", "2d", "2/3", "1/3", 0.25], ["Br", "12i", 0.0105, 0.3682, 0.63]], "relaxed_in": "r²SCAN+U (U = 1 eV on Ce)", "starting_structure": "a calculated one from the Alexandria database"}, "ground_state": {"method": "r²SCAN+U", "program": "dft", "energy_above_hull_meV_per_atom": 28, "magnetic_order": "ferromagnetic", "kind_of_order_is_decided_in_this_method": false}, "notes_on_the_results": {"notes": ["Every transition is moved up by 2.23 eV, which makes the least direct gap 4.38 eV, as in HSE06. That is also its band gap, to within 0.02 eV.", "The transition across r²SCAN+U's least direct gap, at M, is forbidden or nearly so: its Kane energy 2|p|²/m is under 0.01 eV. The first transition at that point whose mean Kane energy is 1 eV or more lies 2.42 eV higher.", "Direct absorption that is under 1 per μm, but can still matter in a thick piece, begins at the least direct gap of 4.38 eV.", "Some polarisation reaches 1 per μm at 5.48 eV, and at 5.62 eV all of them do, a spread of 0.14 eV. By axis, it is first reached at 5.48 eV across c and 5.62 eV along c. In between, the strongest absorption falls back to 0.42 per μm, at 5.58 eV.", "Up to 11 eV, the mean ε₂, smoothed by 0.1 eV, has peaks of 7.3 at 7.0 eV, 7.7 at 7.8 eV and 3.2 at 10.4 eV.", "The shift exceeds the gap that it corrects, so the strength of the absorption near the edge is uncertain. Where that absorption is strong, the index is uncertain too, even at long wavelengths. In a magnet one shift for all transitions is crude, and those within an ion's own shell, which colour many such crystals, are missing. With Tl and Pb, spin–orbit coupling could lower the edge by anything from almost nothing to about 1.2 eV, and no value from this spectrum is corrected for that. If p, d or f levels of Tl and Pb form a band edge, spin–orbit coupling mixes them, which can brighten a weak or forbidden transition, though not one that parity forbids, and can shrink the spread between polarisations. r²SCAN+U misplaces the f levels of Ce, so the transitions from or to them are unreliable.", "The remaining notes are on the crystal's structure and ground state.", "The magnetic order is undecided, since the lowest states are too close to rank with confidence. The spins lie 7.7 Å or more apart and hardly couple, so they would be paramagnetic at all but the lowest temperatures."]}, "run_times": {"this_property": ["HSE06 single point with band energies (18 atoms, 12 k-points, bands at 2 k-points, spin-polarised): 6.1 min on 16 vCPUs (Intel Xeon).", "r²SCAN+U single point with independent-particle optics, 2 runs (18 atoms, 75 k-points, spin-polarised): 59 s (1 k-point for the optics, 63 empty bands) and 15 min (144 empty bands, k·p interpolation between the k-points) on 16 vCPUs (Intel Xeon).", "Together these used 5.9 vCPU-hours."]}}